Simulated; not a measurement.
{"formula": "KCrP2S7", "space_group": "C2", "property": "surface energy and band edges", "of": {"face": "(1 0 0)", "termination": "S, with S at 0.14 Å, P at 1.14 Å and S at 1.61 Å beneath it as cut"}, "method": {"name": "r²SCAN on a slab", "program": "dft"}, "notes": ["The cut isn't flat, but goes round some atoms.", "The cut breaks 9.7 K–S (3.37 to 4.01 Å) and 6.4 Cr–S (2.41 to 2.43 Å) bonds per nm², for the two new faces together.", "The slab is bare and stoichiometric. A learned potential (PET-OMat) chose its cut and starting positions, from which r²SCAN relaxed it, with its middle held.", "The remaining notes are on the crystal's structure and ground state.", "r²SCAN can choose the wrong magnetic order, or give one to a crystal that really has none."], "caution": "Some of these results are doubtful; see the notes after them.", "values": {"surface_energy_J_per_m2": null, "ionisation_energy_eV": null, "electron_affinity_eV": null}, "structure": {"cell": {"a": 8.581, "b": 9.698, "c": 6.406, "beta": 97.12}, "sites": [["K", "2a", 0, 0, 0], ["Cr", "2b", 0, 0.3949, 0.5], ["P", "4c", 0.2028, 0.7406, 0.5777], ["S", "2b", 0, 0.8685, 0.5], ["S", "4c", 0.1476, 0.5666, 0.7236], ["S", "4c", 0.1629, 0.3664, 0.2215], ["S", "4c", 0.1794, 0.2249, 0.6754]], "relaxed_in": "r²SCAN", "starting_structure": "a measured one from the Crystallography Open Database", "slab": {"atoms": 66, "thickness_A": 25.5, "surface_cell": {"a": 6.41, "b": 9.7, "gamma": 90.0}}}, "ground_state": {"method": "r²SCAN", "program": "dft", "energy_above_hull_meV_per_atom": 0, "magnetic_order": "antiferromagnetic"}, "notes_on_the_results": {"notes": ["More than 3.5 Å below the face, neighbouring atoms move 0.6 Å against each other as the slab relaxes, so it may no longer be a piece of this crystal. So its figures are unreliable, and none is given as a value.", "The remaining notes are on the crystal's structure and ground state.", "Without a U, the gap in r²SCAN of a compound with moments on an open d shell can be several times too narrow."], "on_the_method": {"known_error": "None applies, since it gives no value."}}, "run_times": {"this_property": ["The learned potential PET-OMat, first guess at the structure, which DFT may not use (22 atoms): 9 s on 4 vCPUs (AMD EPYC).", "The learned potential PET-OMat, screening and relaxations of candidate slabs, 3 runs (at most 96 atoms): from 2.0 min (1 face) to 9.1 min (14 faces) on 16 vCPUs, summing to 14 min.", "r²SCAN relaxation in a fixed cell, 8 runs (spin-polarised, cell with vacuum): from 43 s (44 atoms, 4 k-points, 5 steps) to 98 s (66 atoms, 6 k-points, 7 steps) on 16 vCPUs (AMD EPYC), summing to 10 min.", "r²SCAN single point, 13 runs (spin-polarised): from 10 s (22 atoms, 36 k-points) to 82 s (66 atoms, 12 k-points, cell with vacuum) on 16 vCPUs (AMD EPYC), summing to 9.1 min.", "r²SCAN single point with band energies, 4 runs (66 atoms, spin-polarised, cell with vacuum): from 2.6 min (12 k-points, bands at 17 k-points) to 3.4 min (6 k-points, bands at 14 k-points) on 16 vCPUs (AMD EPYC), summing to 12 min.", "r²SCAN single point with band energies (22 atoms, 16 k-points, bands at 1 k-point, spin-polarised): 20 s on 4 vCPUs (AMD EPYC).", "HSE06 single point with band energies (22 atoms, 16 k-points, bands at 1 k-point, spin-polarised): 28 s on 32 vCPUs (AMD EPYC).", "HSE06 single point, 2 runs (44 atoms, 4 k-points, spin-polarised, cell with vacuum): 2.8 to 3.0 min each on 16 vCPUs (AMD EPYC).", "Together these used 14 vCPU-hours.", "These runs were for 4 cuts of its faces together."]}}